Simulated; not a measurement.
{"formula": "ZnF2", "space_group": "P4_2/mnm", "property": "relaxed structure and ground state", "method": {"name": "r²SCAN", "program": "dft", "in_general": "The crystal is relaxed with density functional theory in a plane-wave PAW code, using r²SCAN, a meta-GGA functional, with spin. DFT starts from a learned potential's guess (PET-MAD or PET-OMat) where that lies near the starting structure, and from the starting structure too where the guess goes far. A few collinear magnetic orders are tried wherever a moment survives, and the relaxation keeps the starting symmetry unless such an order lowers it. All this is at 0 K, for perfectly ordered crystals, without zero-point energy, spin–orbit coupling, a Hubbard U or long-range dispersion forces."}, "structure": {"cell": {"a": 4.704, "c": 3.126}, "sites": [["Zn", "2a", 0, 0, 0], ["F", "4f", 0.3032, 0.3032, 0]], "relaxed_in": "r²SCAN", "starting_structure": "a measured one from the Crystallography Open Database", "before_relaxation": {"space_group": "P4_2/mnm", "cell": {"a": 4.704, "c": 3.134}, "sites": [["Zn", "2a", 0, 0, 0], ["F", "4f", 0.3035, 0.3035, 0]]}}, "values": {"volume_Å3_per_atom": 11.53, "density_g_per_cm3": 4.96, "formation_energy_eV_per_atom": -2.591, "cohesive_energy_eV_per_atom": 3.67, "band_gap_eV": 4.28, "least_direct_gap_eV": 4.28, "magnetic_order": "none"}, "measured": ["Measured at 293 K: a = 4.704 Å and c = 3.134 Å (O'Toole and Streltsov, Acta Crystallographica B, 2001; COD 2103615). The relaxed volume is 0.3% smaller. In the measured cell, the relaxed fractional coordinates put every atom within 0.01 Å of its measured place."], "notes_on_the_results": {"notes": ["Relaxed ZnF₂: space group P4_2/mnm, 6 atoms in the primitive cell, 11.53 Å³ per atom, 4.96 g/cm³", "Neighbours: Zn has 6 F (2 at 2.02 and 4 at 2.04 Å) [ZnF₆ octahedron, angles 80 to 100°]. F has 3 Zn (1 at 2.02 and 2 at 2.04 Å). The shortest Zn–Zn distance is 3.13 Å.", "Formation energy: −2.591 eV per atom, from hcp Zn (space group P6_3/mmc) and F₂ molecules.", "Cohesive energy: 3.67 eV per atom, from free atoms. The elements' own are Zn 1.47, F 0.88.", "Magnetism: no moments survive from a start with parallel spins.", "Band gap (r²SCAN): 4.28 eV, direct, at Γ."]}, "run_times": {"this_calculation": ["r²SCAN single point, 2 runs (6 atoms): 6 s (128 k-points, spin-polarised) and 13 s (512 k-points) on 4 vCPUs (Intel Xeon).", "r²SCAN relaxation (6 atoms, 128 k-points, 4 steps): 5 s on 4 vCPUs (Intel Xeon).", "r²SCAN single point with band energies, 2 runs (6 atoms, 128 k-points): 2 s (bands at 27 k-points) and 3 s (bands at 108 k-points) on 4 vCPUs (Intel Xeon).", "Together these used 1.9 vCPU-minutes."]}}